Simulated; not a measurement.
{"formula": "C10H8Cl2HgN2S2", "space_group": "C2/c", "property": "band gap under pressure", "method": {"name": "r²SCAN+rVV10, from cells of slightly less and more volume with the shape and atoms relaxed, at 0 K", "program": "dft", "known_error": "In our tests of r²SCAN on nine mostly stiff crystals without moments, the gap's dE/d ln V was on average 1.0 eV from the measured one and its dE/dP 7 meV per GPa, though a soft crystal's error per GPa can be many times that."}, "notes": ["Its molecules, chains or layers are only weakly bound to one another, so the modulus, and any slope per GPa, is rough.", "The slopes leave out spin–orbit coupling, which can change them.", "The remaining notes are on the crystal's structure and ground state.", "The gap in r²SCAN+rVV10 is typically 20 to 30% too narrow, by our tests."], "values": {"gap_slope_with_pressure_meV_per_GPa": -230, "gap_slope_with_log_volume_eV": 2.56, "least_direct_gap_slope_with_log_volume_eV": 1.89, "hydrostatic_bulk_modulus_GPa": 11.1}, "structure": {"cell": {"a": 12.915, "b": 9.46, "c": 11.171, "beta": 92.19}, "sites": [["N", "8f", 0.024, 0.1663, 0.0876], ["H", "8f", 0.1109, 0.3041, 0.6473], ["H", "8f", 0.1216, 0.1251, 0.4859], ["H", "8f", 0.171, 0.2223, 0.15], ["H", "8f", 0.1949, 0.4076, -0.0026], ["Hg", "4e", 0, -0.0019, 0.25], ["C", "8f", 0.0434, 0.3704, 0.9115], ["C", "8f", 0.0466, 0.29, 0.5834], ["C", "8f", 0.0526, 0.1898, 0.4935], ["C", "8f", 0.1103, 0.2439, 0.0825], ["C", "8f", 0.1235, 0.3472, -0.0032], ["S", "8f", 0.0652, 0.5021, 0.8034], ["Cl", "8f", 0.1796, 0.0484, 0.7898]], "relaxed_in": "r²SCAN+rVV10", "starting_structure": "a measured one from the Crystallography Open Database"}, "ground_state": {"method": "r²SCAN+rVV10", "program": "dft", "energy_above_hull_meV_per_atom": 288, "band_gap_eV": 3.58, "band_gap_with_spin_orbit_eV": 3.57, "magnetic_order": "none"}, "notes_on_the_results": {"notes": ["With 2% less and more volume (steps of 0.02 in ln V), and the shape and atoms relaxed, the pressure changes by +0.24 and −0.20 GPa, which is a bulk modulus of 11.1 GPa. Each 1% of volume changes a by 0.37%, b by 0.48% and c by 0.15%, and the angles too.", "The r²SCAN+rVV10 gap changes by −54 meV when squeezed and by +49 meV when stretched, so dE/d ln V is 2.56 eV and dE/dP is −229.8 meV per GPa.", "The least direct gap changes by −38 meV when squeezed and by +38 meV when stretched, so its dE/d ln V is 1.89 eV and its dE/dP is −169.7 meV per GPa."]}, "run_times": {"this_property": ["r²SCAN+rVV10 relaxation in a fixed cell, 7 runs (50 atoms, 60 k-points): from 19 s (1 step) to 67 s (9 steps) on 16 vCPUs (AMD EPYC), summing to 4.9 min.", "r²SCAN+rVV10 single point with band energies, 3 runs (50 atoms): from 13 s to 15 s (both of those: 18 k-points, bands at 28 k-points) on 16 vCPUs (AMD EPYC), summing to 41 s.", "Together these used 89 vCPU-minutes."]}}